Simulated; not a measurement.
{"formula": "Pd7InBi2Te2", "space_group": "I4/mmm", "property": "optical response and colour of a metal", "method": {"name": "r²SCAN", "program": "dft", "known_error": "In our tests on 21 metals, its reflectance near 633 nm missed the measured one by 4 percentage points in the median, but by 19 to 28 in copper, TiN and AuAl₂, and in an earlier test by 38 in VN."}, "notes": ["The spectrum is that of independent particles, without local fields or spin–orbit coupling. The free electrons' damping isn't calculated, but taken as 0.1 eV. The transitions between bands are smeared by 0.1 eV, and their lifetimes, which would smooth peaks and dips, are left out.", "A reflectance is a flat surface's at normal incidence, and the colour is that of its mirror reflection in daylight. They and ε are means over polarisations. The film is free-standing and has that mean ε, and the sunlight is AM1.5G. The sphere is far smaller than the wavelength, and a value for a range is a mean over photon energy.", "The lowest plasmon is taken as the first energy at which ε₁ rises through zero with an ε₂ under 2, or under 5 if that zero is sharp. The strongest peak of energy loss can lie far higher. Over 8 eV ε₁ often grazes zero, so the plasmon can be many eV wide, and another zero could have counted. Its energy hasn't been tested against measurement."], "values": {"unscreened_plasma_energy_of_free_electrons_eV": 4.61, "least_unscreened_plasma_energy_over_polarisations_eV": 2.57, "polarisation_of_plasmon_and_onset": "across c", "lowest_plasmon_eV": 12.96, "interband_onset_eV": null, "reflectance_percent": {"450 nm": 57, "550 nm": 65, "633 nm": 68, "650 nm": 69}, "permittivity_at_633_nm": {"ε1": -12, "ε2": 16}, "interband_ε2": {"0.5 eV": 66, "0.75 eV": 52, "1 eV": 53, "1.25 eV": 39, "1.5 eV": 26, "2 eV": 15, "3 eV": 8.9, "5 eV": 4.9}, "plasmonic_quality_−ε1/ε2_at_633_nm": 0.75, "colour_CIELAB": {"L*": 84, "a*": 0, "b*": 6, "C*": 6}, "sunlight_absorbed_by_an_opaque_piece_percent": 32, "daylight_through_a_10_nm_film_percent": 29, "width_of_hyperbolic_range_eV": 0.0, "absorption_of_a_small_sphere_in_water_um2_per_um3": {"400 to 700 nm": 21, "700 to 1350 nm": 3.7}, "mean_interband_ε2_from_800_to_2500_nm": 47}, "structure": {"cell": {"a": 3.988, "c": 32.007}, "sites": [["Pd", "2a", 0, 0, 0], ["Pd", "4e", 0, 0, 0.2054], ["Pd", "8g", 0, 0.5, 0.0628], ["In", "2b", 0, 0, 0.5], ["Bi", "4e", 0, 0, 0.1203], ["Te", "4e", 0, 0, 0.2892]], "relaxed_in": "r²SCAN", "starting_structure": "a calculated one from the Alexandria database"}, "ground_state": {"method": "r²SCAN", "program": "dft", "energy_above_hull_meV_per_atom": 64, "magnetic_order": "none"}, "notes_on_the_results": {"notes": ["The free electrons' plasma energy is 4.61 eV (5.3 across c and 2.6 along c). The plasmon is given for light polarised across c, where the crystal conducts best. That polarisation's ε₁ first rises through zero at 6.61 eV, but with an ε₂ of 3.1 that is too damped to count as a plasmon. With such a loss a zero counts only if its width is under a fifth of its energy, and this one's width is 4.46 eV. The lowest zero that is sharp, or has little loss, is the plasmon at 12.96 eV.", "For light polarised across c, the ε₂ of the transitions between bands is already over 1 at 0.3 eV, the lowest energy that is looked at, so no onset is given. A clear window, in which it stays under 1 just above the plasmon, is looked for only where the plasmon lies under 5 eV.", "At 633 nm, depending on the polarisation, it reflects 71% across c and 62% along c, a contrast of 10 points by the unrounded values.", "The absorption of a small sphere of it in water has no strong, clear peak between 0.5 and 5 eV, but rises to 92 μm² per μm³ by 5 eV. The sphere's plasmon needs ε₁ near −3.5 and a small ε₂.", "From 6.62 eV to 7.84 eV, ε₁ is negative for one polarisation and positive for another, and that is the widest of several such stretches. But to count as hyperbolic it has to be larger in size than ε₂ in both, and no such range is 0.05 eV wide. Within that stretch it comes nearest at 7.64 eV, where ε is 0.57 + 3.0i across c and −0.50 + 2.7i along c."]}, "run_times": {"this_property": ["r²SCAN single point with independent-particle optics (12 atoms, 256 k-points, 128-point k-mesh for the optics, 212 bands, k·p interpolation between the k-points): 3.2 min on 4 vCPUs (Intel Xeon)."]}}